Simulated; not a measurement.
{"formula": "Ta2Ni9Ge", "space_group": "P4/mmm", "property": "plasma frequency and Fermi velocity", "method": {"name": "r²SCAN", "program": "The DFT code and BoltzTraP2 26.3.1", "known_error": "In our tests on 28 metals, its plasma frequencies missed the measured ones by 13% in the median and were mostly too high, most of all in the magnets Fe and FeSn, at 1.7 and 2.6 times the measured."}, "notes": ["BoltzTraP2 interpolated the bands from 156 irreducible k-points. The sums over the Fermi surface are at 300 K, without spin–orbit coupling. The plasma frequency is Drude's, unscreened. All electrons are taken to have one mean free path λ, which isn't calculated. Correlations that make electrons heavier are left out.", "These are the figures of the magnetic order that is given, and can change much with that order."], "caution": "The crystal's structure or ground state is in some doubt; see the notes after the results.", "values": {"plasma_frequency_eV": 2.12, "rms_fermi_velocity_1e5_m_per_s": 1.73, "resistivity_times_mean_free_path_1e-16_ohm_m2": 21.7, "lowest_plasma_frequency_eV": 1.2, "highest_plasma_frequency_eV": 2.45, "resistivity_times_mean_free_path_along_best_axis_1e-16_ohm_m2": 16.7, "resistivity_times_mean_free_path_along_worst_axis_1e-16_ohm_m2": 54.7, "spin_polarisation_of_current_percent": 8}, "structure": {"cell": {"a": 3.617, "c": 10.765}, "sites": [["Ta", "2g", 0, 0, 0.3266], ["Ni", "1c", 0.5, 0.5, 0], ["Ni", "2e", 0, 0.5, 0.5], ["Ni", "2h", 0.5, 0.5, 0.3335], ["Ni", "4i", 0, 0.5, 0.1642], ["Ge", "1a", 0, 0, 0]], "relaxed_in": "r²SCAN", "starting_structure": "a calculated one from the Alexandria database"}, "ground_state": {"method": "r²SCAN", "program": "dft", "energy_above_hull_meV_per_atom": 54, "magnetic_order": "ferromagnetic", "kind_of_order_is_decided_in_this_method": false}, "notes_on_the_results": {"notes": ["The plasma frequency is 2.45 eV in the ab plane and 1.20 along c, with a root mean square of 2.12.", "The resistivity times λ is 16.7 × 10⁻¹⁶ Ω m² in the ab plane and 54.7 along c, with a harmonic mean of 21.7.", "The mean plasma frequency is 1.56 eV for the majority spin and 1.44 eV for the minority spin, which add in squares. In these sums the two spins have 0.40 and 0.27 states per eV and atom, with root-mean-square velocities of 1.65 and 1.86 × 10⁵ m/s. With one relaxation time, the current's spin polarisation is 8%, in favour of the majority spin.", "The remaining notes are on the crystal's structure and ground state.", "The magnetic order is undecided, since the lowest states are too close to rank with confidence. DFT often gives a metal weak moments that the real one lacks, so this one's may not be real."]}, "run_times": {"this_property": ["r²SCAN single point with band energies, 3 runs (12 atoms, 784 k-points, spin-polarised): from 21 s (bands at 156 k-points) to 39 s (bands at 320 k-points) on 16 vCPUs (AMD EPYC), summing to 84 s.", "BoltzTraP2, band interpolation and Boltzmann transport, 2 runs (12 atoms, 14 bands): 6 s (60 irreducible k-points) and 7 s (156 irreducible k-points) on 4 vCPUs (AMD EPYC).", "Together these used 23 vCPU-minutes."]}}